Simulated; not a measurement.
{"material": "amorphous Sn₀.₇La₀.₃O₁.₈₅ on InAs", "family": "amorphous insulators on silicon, germanium and other cubic channels", "design": {"channel": "InAs", "host": "Sn", "guest": "La", "share": 0.3, "nitrogen": 0}, "what": "one periodic stack of amorphous Sn₀.₇La₀.₃O₁.₈₅ and InAs(001), with two interfaces", "formula": "In48La16Sn38As40O112", "method": "A stack is periodic, with two abrupt interfaces on InAs(001), and has no native oxide, interlayer, hydrogen or fixed charge. Both of the channel's faces end in In. The insulator has just enough extra anions to take the electrons of the faces' cut bonds. The insulator was melted and quenched between the faces by the learned potential PET-MAD, with every mass set to 25 u, under restraints that keep the channel whole, its back bonds free of anions, the anions apart and the film unpolarised. Then r²SCAN relaxed it for up to about eight steps at one k-point, with the channel's inner planes held, and lined up the two sides by the potentials at their atoms. The insulator's edges are medians over 6 cells of the glass alone, which PET-MAD quenched and r²SCAN relaxed. They are from PBE0 with 1/ε∞ of exact exchange, in one snapshot of PET-MAD's zero-point and 300 K vibrations. The channel's edges are HSE06's at r²SCAN's lattice, with the valence edge raised as spin–orbit coupling raises r²SCAN's. The code is our DFT code, but for the channel's lattice and spin–orbit shift and the glass's ε∞, which are VASP's.", "check_against_measurements": {"summary": "This method failed its check, against internal photoemission from one group on 12 channels and photoemission from seven groups on silicon. Between channels, a change in the insulator's conduction edge over the channel's valence edge was 0.68 eV off (root mean square), where 0.5 was allowed and predicting no change gives 0.70. A change of insulator was 0.69 eV off for electrons, against 0.64, and 0.87 for holes, against 0.92. Without silica, both were about twice as far off as predicting no change. Against internal photoemission, the conduction edges of insulators other than silica lay 0.5 eV too low on silicon, on average, and 0.5 eV too high on germanium. Barriers for holes were 0.7 eV too high on average, and Al₂O₃'s and HfO₂'s on silicon 0.9 to 2.3 eV too high. Nine of the alloy channels weren't compared, SiGe among them. The channel's gap, which the barrier for electrons subtracts, is unchecked, as are the density, the permittivity and the bonds.", "properties": {}}, "caveats": ["The potential feels no long-range field, and it sets where the ions near the interface end up, and so the interface's dipole. Melting eight pairs again in r²SCAN moved their mean barriers by up to 0.7 eV, and the standard errors leave that out.", "A stack has a gap if r²SCAN gives it over 0.3 eV at its one k-point. The others are averaged in, and the mean is unsound if they are the majority.", "By our own rule, a cell is partly crystallised if its cations' strongest Bragg peak is over half a perfect crystal's. Glassy ones have 0.15 to 0.4 of it, and some lie between.", "The hybrid's gaps of these glasses can miss those of real films by about 2 eV either way. Silica's is 9.9 eV against a measured 8.9 (Afanas'ev and Stesmans, 2000)."], "this_stack": {"electron_barrier_ev": 0.635, "hole_barrier_ev": 2.974, "r2scan_gap_at_one_k_point_ev": 0.739}, "mean_of_all_stacks": {"electron_barrier_ev": 0.763, "hole_barrier_ev": 2.848, "percent_with_a_gap": 70.0}, "partly_crystallised": false, "strongest_bragg_peak_of_the_cations": 0.174, "mean_atom_of_the_channel_faces": {"bonds_to_insulator_anions": 2.688, "bonds_to_insulator_cations": 0.188, "bonds_along_the_face": 0.0, "share_with_under_four_bonds": 0.0}, "largest_force_left_ev_angstrom": 0.052, "quench_ps": 13.8, "structure_from_learned_potential": {"lattice_angstrom": [[12.219, 0.0, 0.0], [0.0, 12.219, 0.0], [0.0, 0.0, 33.766]], "sites_fractional": [["In", 0.9678, 0.021, 0.4695], ["In", 0.2507, 0.2538, 0.4605], ["In", 0.0195, 0.5045, 0.4541], ["In", 0.2238, 0.7306, 0.4439], ["In", 0.5371, 0.0305, 0.4395], ["In", 0.7647, 0.2509, 0.4457], ["In", 0.5289, 0.5018, 0.4639], ["In", 0.77, 0.7514, 0.4516], ["As", 0.1383, 0.3757, 0.4081], ["As", 0.3692, 0.1313, 0.4093], ["As", 0.1094, 0.8906, 0.4133], ["As", 0.3865, 0.6191, 0.4119], ["As", 0.6301, 0.3844, 0.4084], ["As", 0.8812, 0.1152, 0.4033], ["As", 0.6378, 0.8707, 0.405], ["As", 0.8901, 0.6237, 0.4076], ["In", 0.0061, 0.253, 0.3632], ["In", 0.2451, 0.9984, 0.3643], ["In", 0.0058, 0.7585, 0.3628], ["In", 0.2587, 0.5036, 0.363], ["In", 0.5004, 0.2571, 0.364], ["In", 0.7525, 0.0001, 0.3593], ["In", 0.4977, 0.7476, 0.3631], ["In", 0.7545, 0.5038, 0.3626], ["As", 0.125, 0.125, 0.3166], ["As", 0.375, 0.375, 0.3166], ["As", 0.125, 0.625, 0.3166], ["As", 0.375, 0.875, 0.3166], ["As", 0.625, 0.125, 0.3166], ["As", 0.875, 0.375, 0.3166], ["As", 0.625, 0.625, 0.3166], ["As", 0.875, 0.875, 0.3166], ["In", 0.0, 0.0, 0.2714], ["In", 0.25, 0.25, 0.2714], ["In", 0.0, 0.5, 0.2714], ["In", 0.25, 0.75, 0.2714], ["In", 0.5, 0.0, 0.2714], ["In", 0.75, 0.25, 0.2714], ["In", 0.5, 0.5, 0.2714], ["In", 0.75, 0.75, 0.2714], ["As", 0.125, 0.375, 0.2262], ["As", 0.375, 0.125, 0.2262], ["As", 0.125, 0.875, 0.2262], ["As", 0.375, 0.625, 0.2262], ["As", 0.625, 0.375, 0.2262], ["As", 0.875, 0.125, 0.2262], ["As", 0.625, 0.875, 0.2262], ["As", 0.875, 0.625, 0.2262], ["In", 0.0, 0.25, 0.1809], ["In", 0.25, 0.0, 0.1809], ["In", 0.0, 0.75, 0.1809], ["In", 0.25, 0.5, 0.1809], ["In", 0.5, 0.25, 0.1809], ["In", 0.75, 0.0, 0.1809], ["In", 0.5, 0.75, 0.1809], ["In", 0.75, 0.5, 0.1809], ["As", 0.125, 0.125, 0.1357], ["As", 0.375, 0.375, 0.1357], ["As", 0.125, 0.625, 0.1357], ["As", 0.375, 0.875, 0.1357], ["As", 0.625, 0.125, 0.1357], ["As", 0.875, 0.375, 0.1357], ["As", 0.625, 0.625, 0.1357], ["As", 0.875, 0.875, 0.1357], ["In", 0.9977, 0.0043, 0.0865], ["In", 0.2496, 0.2501, 0.0893], ["In", 0.0014, 0.4955, 0.0895], ["In", 0.2531, 0.7512, 0.09], ["In", 0.4992, 0.9987, 0.0888], ["In", 0.7527, 0.2468, 0.0882], ["In", 0.5019, 0.495, 0.0892], ["In", 0.7513, 0.7509, 0.0914], ["As", 0.1197, 0.3661, 0.0418], ["As", 0.3683, 0.1211, 0.0433], ["As", 0.1404, 0.8827, 0.0429], ["As", 0.3863, 0.6331, 0.0443], ["As", 0.6251, 0.3699, 0.0428], ["As", 0.8769, 0.1312, 0.0375], ["As", 0.6219, 0.8642, 0.0465], ["As", 0.8851, 0.6352, 0.0474], ["In", 0.0267, 0.2395, 0.981], ["In", 0.268, 0.9958, 0.9875], ["In", 0.0118, 0.7598, 0.9987], ["In", 0.2361, 0.5213, 0.0077], ["In", 0.5071, 0.2224, 0.997], ["In", 0.7311, 0.9977, 0.9998], ["In", 0.5193, 0.7387, 0.9909], ["In", 0.752, 0.5194, 0.0026], ["O", 0.1723, 0.1617, 0.7812], ["O", 0.0921, 0.8549, 0.9477], ["O", 0.1752, 0.7421, 0.6753], ["O", 0.2981, 0.7465, 0.5772], ["O", 0.8643, 0.8743, 0.485], ["O", 0.0909, 0.9474, 0.641], ["La", 0.8254, 0.4894, 0.6638], ["Sn", 0.0296, 0.601, 0.7518], ["La", 0.7805, 0.3271, 0.9257], ["La", 0.2489, 0.9066, 0.8448], ["O", 0.3369, 0.8732, 0.7042], ["O", 0.572, 0.4902, 0.527], ["O", 0.2772, 0.7831, 0.4994], ["La", 0.8722, 0.7959, 0.6615], ["La", 0.6303, 0.936, 0.8542], ["O", 0.8839, 0.2841, 0.6678], ["La", 0.7001, 0.0172, 0.7578], ["O", 0.0551, 0.9605, 0.8123], ["O", 0.0611, 0.536, 0.8038], ["Sn", 0.1198, 0.0796, 0.6741], ["Sn", 0.5962, 0.82, 0.5964], ["Sn", 0.8352, 0.1266, 0.553], ["Sn", 0.3523, 0.3919, 0.5333], ["O", 0.2838, 0.097, 0.8568], ["Sn", 0.9417, 0.8546, 0.8399], ["O", 0.9382, 0.268, 0.5578], ["O", 0.5932, 0.0829, 0.9768], ["Sn", 0.1212, 0.7203, 0.9141], ["O", 0.073, 0.4884, 0.7125], ["O", 0.8541, 0.1433, 0.6126], ["O", 0.6835, 0.7948, 0.6434], ["O", 0.4951, 0.468, 0.6939], ["O", 0.535, 0.5191, 0.6161], ["La", 0.1333, 0.5621, 0.6482], ["O", 0.5758, 0.6327, 0.8524], ["Sn", 0.4323, 0.9009, 0.7523], ["Sn", 0.4254, 0.7038, 0.8862], ["O", 0.6227, 0.3368, 0.7855], ["O", 0.3224, 0.5486, 0.6288], ["O", 0.6966, 0.6835, 0.9786], ["O", 0.7589, 0.3741, 0.7171], ["O", 0.7726, 0.7666, 0.8821], ["La", 0.889, 0.1194, 0.8447], ["O", 0.9153, 0.8677, 0.5948], ["Sn", 0.6788, 0.6277, 0.5349], ["O", 0.6675, 0.2563, 0.5517], ["Sn", 0.4042, 0.1511, 0.6984], ["O", 0.4745, 0.8631, 0.8885], ["O", 0.1057, 0.5984, 0.5762], ["O", 0.0601, 0.8088, 0.5408], ["O", 0.9322, 0.6854, 0.9422], ["O", 0.4398, 0.359, 0.5829], ["Sn", 0.4806, 0.1046, 0.6123], ["Sn", 0.6261, 0.2587, 0.8402], ["Sn", 0.5891, 0.1253, 0.5244], ["O", 0.8606, 0.1607, 0.4948], ["O", 0.6676, 0.4501, 0.9562], ["O", 0.8951, 0.4285, 0.9797], ["O", 0.5425, 0.9264, 0.7944], ["O", 0.8926, 0.4696, 0.8991], ["Sn", 0.7817, 0.7765, 0.942], ["Sn", 0.2316, 0.4399, 0.9134], ["O", 0.7069, 0.032, 0.5477], ["O", 0.9687, 0.0247, 0.5411], ["O", 0.4214, 0.8805, 0.9778], ["O", 0.8949, 0.1083, 0.7691], ["O", 0.0312, 0.1755, 0.7149], ["O", 0.0805, 0.7862, 0.8607], ["O", 0.9655, 0.74, 0.7295], ["O", 0.7513, 0.1445, 0.7051], ["O", 0.0466, 0.2354, 0.8485], ["Sn", 0.5003, 0.4088, 0.75], ["Sn", 0.403, 0.1747, 0.8951], ["O", 0.4668, 0.7414, 0.631], ["O", 0.6257, 0.1616, 0.4681], ["La", 0.2485, 0.562, 0.8174], ["O", 0.2425, 0.1485, 0.7033], ["O", 0.6279, 0.3606, 0.8853], ["O", 0.6498, 0.6453, 0.477], ["O", 0.921, 0.1523, 0.9384], ["O", 0.4881, 0.7427, 0.7439], ["O", 0.1156, 0.6205, 0.9704], ["O", 0.3739, 0.0455, 0.6506], ["Sn", 0.0639, 0.9404, 0.5803], ["O", 0.0492, 0.4263, 0.5098], ["O", 0.1142, 0.5567, 0.8948], ["Sn", 0.7449, 0.6508, 0.8416], ["La", 0.9473, 0.514, 0.559], ["O", 0.2409, 0.2823, 0.5209], ["Sn", 0.8843, 0.8111, 0.5395], ["O", 0.4078, 0.3818, 0.4786], ["Sn", 0.1939, 0.8172, 0.728], ["O", 0.5426, 0.0728, 0.893], ["O", 0.9337, 0.6301, 0.6426], ["O", 0.4508, 0.1392, 0.5568], ["O", 0.3236, 0.4636, 0.9599], ["La", 0.1946, 0.3272, 0.7327], ["O", 0.0935, 0.3807, 0.942], ["O", 0.3573, 0.0557, 0.9366], ["O", 0.4956, 0.0436, 0.7283], ["O", 0.1044, 0.1743, 0.6267], ["O", 0.6682, 0.9013, 0.9416], ["O", 0.8113, 0.9394, 0.8215], ["O", 0.327, 0.5529, 0.5418], ["O", 0.7209, 0.7853, 0.5564], ["O", 0.6781, 0.7219, 0.7925], ["Sn", 0.1875, 0.6821, 0.5355], ["Sn", 0.8715, 0.242, 0.7281], ["O", 0.8628, 0.562, 0.7539], ["O", 0.8843, 0.7181, 0.8119], ["O", 0.2644, 0.3844, 0.6738], ["O", 0.2813, 0.894, 0.7778], ["Sn", 0.2056, 0.2314, 0.835], ["O", 0.4907, 0.6558, 0.9368], ["O", 0.6281, 0.0887, 0.6338], ["O", 0.854, 0.6557, 0.5213], ["O", 0.1745, 0.687, 0.7624], ["Sn", 0.6143, 0.4019, 0.5779], ["O", 0.2686, 0.2969, 0.8877], ["La", 0.3618, 0.9226, 0.5328], ["O", 0.2226, 0.9653, 0.575], ["O", 0.4017, 0.2806, 0.7381], ["O", 0.9384, 0.9619, 0.8878], ["Sn", 0.7321, 0.2024, 0.6496], ["O", 0.7745, 0.8685, 0.7287], ["O", 0.6146, 0.5377, 0.7571], ["O", 0.4134, 0.519, 0.7817], ["O", 0.5048, 0.9971, 0.4984], ["O", 0.4846, 0.9375, 0.5899], ["O", 0.3437, 0.5358, 0.8804], ["O", 0.8874, 0.3349, 0.7774], ["Sn", 0.5193, 0.6507, 0.7933], ["Sn", 0.9906, 0.2769, 0.4987], ["Sn", 0.4076, 0.4109, 0.646], ["O", 0.9904, 0.4241, 0.6203], ["Sn", 0.5068, 0.9719, 0.9395], ["O", 0.6838, 0.1133, 0.8222], ["O", 0.4601, 0.2711, 0.9405], ["O", 0.3891, 0.7172, 0.8264], ["Sn", 0.9769, 0.264, 0.6177], ["La", 0.3014, 0.8603, 0.6354], ["O", 0.8022, 0.2744, 0.8579], ["O", 0.1014, 0.9612, 0.7212], ["Sn", 0.9915, 0.9972, 0.9422], ["Sn", 0.4143, 0.6246, 0.5884], ["O", 0.8874, 0.3644, 0.4644], ["O", 0.5332, 0.7041, 0.557], ["Sn", 0.054, 0.0626, 0.7652], ["O", 0.2224, 0.3714, 0.8047], ["O", 0.8771, 0.8956, 0.9716], ["O", 0.4625, 0.245, 0.6524], ["O", 0.0854, 0.1637, 0.4743], ["Sn", 0.9898, 0.5162, 0.9431], ["O", 0.1251, 0.6287, 0.4815], ["O", 0.7767, 0.4985, 0.827], ["O", 0.4634, 0.2453, 0.846], ["O", 0.6938, 0.3501, 0.6292], ["La", 0.9606, 0.4097, 0.8395], ["Sn", 0.7537, 0.4436, 0.7707], ["O", 0.7435, 0.5155, 0.5745], ["La", 0.5075, 0.4577, 0.9229], ["O", 0.7499, 0.6541, 0.6976], ["Sn", 0.807, 0.7226, 0.7516], ["La", 0.5663, 0.659, 0.6843], ["O", 0.1136, 0.0804, 0.9694], ["O", 0.2709, 0.7637, 0.8963]]}, "structure_after_r2scan": {"lattice_angstrom": [[12.219, 0.0, 0.0], [0.0, 12.219, 0.0], [0.0, 0.0, 33.766]], "sites_fractional": [["In", 0.9671, 0.0232, 0.4691], ["In", 0.2463, 0.2588, 0.4603], ["In", 0.012, 0.5074, 0.4569], ["In", 0.2246, 0.7296, 0.4446], ["In", 0.5316, 0.0357, 0.4396], ["In", 0.7642, 0.251, 0.4451], ["In", 0.5277, 0.5004, 0.4638], ["In", 0.7631, 0.7565, 0.4506], ["As", 0.1329, 0.3814, 0.4091], ["As", 0.3647, 0.1356, 0.4088], ["As", 0.1111, 0.8903, 0.4143], ["As", 0.3865, 0.619, 0.4125], ["As", 0.6297, 0.385, 0.4083], ["As", 0.8819, 0.1153, 0.4033], ["As", 0.6319, 0.8752, 0.4053], ["As", 0.8871, 0.6271, 0.4087], ["In", 0.0066, 0.2544, 0.3635], ["In", 0.2448, 0.9976, 0.3642], ["In", 0.0056, 0.7588, 0.3634], ["In", 0.2584, 0.5037, 0.3634], ["In", 0.5006, 0.2575, 0.3638], ["In", 0.7524, 0.9999, 0.3595], ["In", 0.4966, 0.7471, 0.363], ["In", 0.7556, 0.5055, 0.3629], ["As", 0.125, 0.125, 0.3166], ["As", 0.375, 0.375, 0.3166], ["As", 0.125, 0.625, 0.3166], ["As", 0.375, 0.875, 0.3166], ["As", 0.625, 0.125, 0.3166], ["As", 0.875, 0.375, 0.3166], ["As", 0.625, 0.625, 0.3166], ["As", 0.875, 0.875, 0.3166], ["In", 0.0, 0.0, 0.2714], ["In", 0.25, 0.25, 0.2714], ["In", 0.0, 0.5, 0.2714], ["In", 0.25, 0.75, 0.2714], ["In", 0.5, 0.0, 0.2714], ["In", 0.75, 0.25, 0.2714], ["In", 0.5, 0.5, 0.2714], ["In", 0.75, 0.75, 0.2714], ["As", 0.125, 0.375, 0.2262], ["As", 0.375, 0.125, 0.2262], ["As", 0.125, 0.875, 0.2262], ["As", 0.375, 0.625, 0.2262], ["As", 0.625, 0.375, 0.2262], ["As", 0.875, 0.125, 0.2262], ["As", 0.625, 0.875, 0.2262], ["As", 0.875, 0.625, 0.2262], ["In", 0.0, 0.25, 0.1809], ["In", 0.25, 0.0, 0.1809], ["In", 0.0, 0.75, 0.1809], ["In", 0.25, 0.5, 0.1809], ["In", 0.5, 0.25, 0.1809], ["In", 0.75, 0.0, 0.1809], ["In", 0.5, 0.75, 0.1809], ["In", 0.75, 0.5, 0.1809], ["As", 0.125, 0.125, 0.1357], ["As", 0.375, 0.375, 0.1357], ["As", 0.125, 0.625, 0.1357], ["As", 0.375, 0.875, 0.1357], ["As", 0.625, 0.125, 0.1357], ["As", 0.875, 0.375, 0.1357], ["As", 0.625, 0.625, 0.1357], ["As", 0.875, 0.875, 0.1357], ["In", 0.9985, 0.0023, 0.0878], ["In", 0.2474, 0.2523, 0.0893], ["In", 0.999, 0.4967, 0.0896], ["In", 0.2534, 0.7506, 0.09], ["In", 0.4974, 0.9989, 0.0892], ["In", 0.7501, 0.2499, 0.0891], ["In", 0.5006, 0.4945, 0.0893], ["In", 0.749, 0.7528, 0.0913], ["As", 0.1103, 0.3609, 0.0419], ["As", 0.361, 0.1158, 0.0439], ["As", 0.1343, 0.8772, 0.0429], ["As", 0.3821, 0.6285, 0.0433], ["As", 0.6163, 0.3626, 0.0424], ["As", 0.8766, 0.131, 0.0398], ["As", 0.6136, 0.8596, 0.0459], ["As", 0.8732, 0.628, 0.0465], ["In", 0.0125, 0.2321, 0.9813], ["In", 0.2542, 0.9929, 0.9889], ["In", 0.006, 0.7466, 0.0014], ["In", 0.2283, 0.5146, 0.0088], ["In", 0.4984, 0.2122, 0.9963], ["In", 0.7279, 0.0013, 0.0061], ["In", 0.5106, 0.7316, 0.989], ["In", 0.7367, 0.512, 0.002], ["O", 0.1632, 0.1423, 0.7822], ["O", 0.0675, 0.8462, 0.949], ["O", 0.1699, 0.7301, 0.6753], ["O", 0.2979, 0.7418, 0.5775], ["O", 0.8631, 0.874, 0.4849], ["O", 0.0801, 0.9345, 0.6425], ["La", 0.8442, 0.4791, 0.6728], ["Sn", 0.0186, 0.5843, 0.7526], ["La", 0.7607, 0.316, 0.9261], ["La", 0.2293, 0.8966, 0.8468], ["O", 0.3211, 0.8664, 0.7055], ["O", 0.5718, 0.486, 0.5272], ["O", 0.2769, 0.7814, 0.5003], ["La", 0.8683, 0.7851, 0.6596], ["La", 0.6085, 0.9239, 0.8553], ["O", 0.8831, 0.2729, 0.6706], ["La", 0.6898, 0.0008, 0.7582], ["O", 0.0355, 0.9455, 0.8139], ["O", 0.0493, 0.5187, 0.8041], ["Sn", 0.1093, 0.0645, 0.6762], ["Sn", 0.5938, 0.8156, 0.5955], ["Sn", 0.8329, 0.1244, 0.5534], ["Sn", 0.3531, 0.3896, 0.5334], ["O", 0.2652, 0.0856, 0.8597], ["Sn", 0.9181, 0.8412, 0.8421], ["O", 0.9371, 0.264, 0.5595], ["O", 0.5904, 0.0721, 0.9763], ["Sn", 0.0926, 0.7096, 0.9152], ["O", 0.0503, 0.4729, 0.7109], ["O", 0.8475, 0.1396, 0.6134], ["O", 0.6812, 0.786, 0.6418], ["O", 0.485, 0.4557, 0.694], ["O", 0.533, 0.5153, 0.6172], ["La", 0.135, 0.5513, 0.6488], ["O", 0.5707, 0.6267, 0.8507], ["Sn", 0.4175, 0.8855, 0.7532], ["Sn", 0.3994, 0.6991, 0.8867], ["O", 0.6085, 0.3237, 0.7863], ["O", 0.3214, 0.5409, 0.629], ["O", 0.6842, 0.6772, 0.9764], ["O", 0.7457, 0.3535, 0.7185], ["O", 0.7809, 0.7542, 0.8794], ["La", 0.8707, 0.1069, 0.845], ["O", 0.9097, 0.8615, 0.5945], ["Sn", 0.6777, 0.6248, 0.5345], ["O", 0.6649, 0.2567, 0.5524], ["Sn", 0.3977, 0.1374, 0.6986], ["O", 0.4362, 0.8611, 0.8852], ["O", 0.1084, 0.5961, 0.5783], ["O", 0.0578, 0.8047, 0.5418], ["O", 0.9201, 0.6753, 0.9412], ["O", 0.4371, 0.3565, 0.5839], ["Sn", 0.4789, 0.0979, 0.6126], ["Sn", 0.6062, 0.2443, 0.8403], ["Sn", 0.5868, 0.1267, 0.5245], ["O", 0.8595, 0.1606, 0.4957], ["O", 0.6504, 0.4459, 0.9547], ["O", 0.8788, 0.4173, 0.9809], ["O", 0.5318, 0.9063, 0.7936], ["O", 0.8738, 0.4563, 0.9007], ["Sn", 0.768, 0.7723, 0.9402], ["Sn", 0.2129, 0.4304, 0.9144], ["O", 0.7033, 0.0319, 0.5476], ["O", 0.9671, 0.0237, 0.5431], ["O", 0.413, 0.8726, 0.9781], ["O", 0.8828, 0.0934, 0.7705], ["O", 0.0222, 0.1586, 0.7172], ["O", 0.0559, 0.7734, 0.8621], ["O", 0.96, 0.7222, 0.728], ["O", 0.7453, 0.1297, 0.7053], ["O", 0.0319, 0.2218, 0.8474], ["Sn", 0.4904, 0.3962, 0.7497], ["Sn", 0.386, 0.166, 0.8959], ["O", 0.464, 0.7374, 0.6317], ["O", 0.6247, 0.1626, 0.4684], ["La", 0.2391, 0.5444, 0.8171], ["O", 0.2357, 0.1343, 0.7028], ["O", 0.6072, 0.3491, 0.8842], ["O", 0.6482, 0.645, 0.4769], ["O", 0.9025, 0.146, 0.9396], ["O", 0.4729, 0.7273, 0.743], ["O", 0.1014, 0.6105, 0.9714], ["O", 0.3757, 0.0333, 0.6509], ["Sn", 0.0588, 0.9352, 0.5814], ["O", 0.0385, 0.4302, 0.513], ["O", 0.0925, 0.5434, 0.8961], ["Sn", 0.7349, 0.6417, 0.8389], ["La", 0.9433, 0.5158, 0.5651], ["O", 0.2369, 0.2859, 0.5212], ["Sn", 0.8817, 0.808, 0.5387], ["O", 0.407, 0.3801, 0.4787], ["Sn", 0.1811, 0.8016, 0.7286], ["O", 0.5267, 0.0658, 0.8936], ["O", 0.93, 0.6193, 0.6394], ["O", 0.4496, 0.139, 0.5579], ["O", 0.3077, 0.4519, 0.96], ["La", 0.1846, 0.3106, 0.732], ["O", 0.0766, 0.3683, 0.9426], ["O", 0.3462, 0.0521, 0.9394], ["O", 0.4827, 0.0292, 0.7301], ["O", 0.0965, 0.1612, 0.6295], ["O", 0.6395, 0.8756, 0.9292], ["O", 0.7906, 0.9274, 0.8219], ["O", 0.3264, 0.5496, 0.5422], ["O", 0.7167, 0.7853, 0.5544], ["O", 0.6689, 0.7081, 0.789], ["Sn", 0.1863, 0.6789, 0.5362], ["Sn", 0.8627, 0.2255, 0.73], ["O", 0.8512, 0.5452, 0.7512], ["O", 0.8738, 0.7077, 0.8085], ["O", 0.2561, 0.3783, 0.6738], ["O", 0.2667, 0.8751, 0.7794], ["Sn", 0.1916, 0.2183, 0.835], ["O", 0.4715, 0.6488, 0.9352], ["O", 0.6256, 0.0849, 0.6343], ["O", 0.8539, 0.6513, 0.5226], ["O", 0.1658, 0.6662, 0.7608], ["Sn", 0.6152, 0.4012, 0.5794], ["O", 0.2521, 0.2896, 0.8872], ["La", 0.3556, 0.9238, 0.5328], ["O", 0.2176, 0.9608, 0.5779], ["O", 0.3933, 0.2677, 0.7375], ["O", 0.9201, 0.9547, 0.8886], ["Sn", 0.7276, 0.1991, 0.6512], ["O", 0.7737, 0.8588, 0.7279], ["O", 0.6049, 0.5229, 0.7568], ["O", 0.4043, 0.5051, 0.7817], ["O", 0.4978, 0.0018, 0.4983], ["O", 0.4837, 0.9333, 0.5886], ["O", 0.3236, 0.527, 0.8811], ["O", 0.8762, 0.3205, 0.7787], ["Sn", 0.5089, 0.6387, 0.7925], ["Sn", 0.9875, 0.279, 0.5002], ["Sn", 0.4012, 0.4007, 0.6458], ["O", 0.9939, 0.4128, 0.6234], ["Sn", 0.4946, 0.9651, 0.9401], ["O", 0.6653, 0.1003, 0.8225], ["O", 0.4467, 0.263, 0.9403], ["O", 0.376, 0.6981, 0.8264], ["Sn", 0.9728, 0.2548, 0.6192], ["La", 0.297, 0.852, 0.636], ["O", 0.7841, 0.2616, 0.859], ["O", 0.0895, 0.9456, 0.723], ["Sn", 0.9717, 0.991, 0.9433], ["Sn", 0.4126, 0.6197, 0.5889], ["O", 0.888, 0.3626, 0.4635], ["O", 0.5333, 0.6965, 0.558], ["Sn", 0.0419, 0.046, 0.7673], ["O", 0.2128, 0.3537, 0.8023], ["O", 0.8477, 0.8984, 0.9702], ["O", 0.454, 0.2354, 0.6529], ["O", 0.0837, 0.1658, 0.4762], ["Sn", 0.9728, 0.5038, 0.9443], ["O", 0.1269, 0.6272, 0.4821], ["O", 0.7681, 0.4883, 0.8262], ["O", 0.4437, 0.2296, 0.8451], ["O", 0.6953, 0.3473, 0.6305], ["La", 0.9465, 0.3969, 0.8417], ["Sn", 0.7419, 0.4278, 0.7713], ["O", 0.7401, 0.5154, 0.5746], ["La", 0.4903, 0.4507, 0.922], ["O", 0.7457, 0.6449, 0.6961], ["Sn", 0.8001, 0.7112, 0.7499], ["La", 0.5617, 0.644, 0.6824], ["O", 0.0971, 0.0724, 0.9695], ["O", 0.2437, 0.7499, 0.897]]}, "definitions": "The barrier for holes is the channel's valence edge less the insulator's, and that for electrons is the insulator's conduction edge less the channel's. By our own rule, the glass's valence edge passes over one filled level for every 20 anions, which in oxides usually puts it 0.2 to 0.7 eV under the highest, and with nitrogen can put it further. Its conduction edge passes over up to as many empty levels that are spread over fewer than ten atoms.", "run_times": ["r²SCAN and HSE06 on the channel's crystal in our DFT code (8 atoms): 52 s on 16 vCPUs (AMD EPYC).", "melt, quench and vibrations of the glass with PET-MAD, 6 runs (114 atoms): 973 to 2,774 s each on 4 vCPUs (AMD EPYC, Intel Xeon).", "r²SCAN relaxation of the glass in our DFT code, 6 runs (114 atoms): 178 to 932 s each on 16 vCPUs (AMD EPYC, Intel Xeon).", "levels of the glass in our DFT code, once with HSE06 and twice with dielectric-dependent PBE0, 6 runs (114 atoms): 423 to 770 s each on 16 vCPUs (AMD EPYC, Intel Xeon).", "melt and quench of the insulator on the channel with PET-MAD, 10 runs (254 atoms): 618 to 1,556 s each on 16 vCPUs (AMD EPYC, Intel Xeon).", "r²SCAN relaxation of the stack in our DFT code, 10 runs (254 atoms): 526 to 1,559 s each on 16 vCPUs (AMD EPYC, Intel Xeon)."]}